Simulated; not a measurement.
{"conductor": "W (bcc)", "boundary": "Σ9 (114)[1-10] symmetric tilt boundary", "disorientation_deg": 38.9, "guest": "Ru", "series": ["The resistance that guests add to the Σ9 (114)[1-10] symmetric tilt boundary of W (bcc)", "The resistance that Ru adds to conductors' grain boundaries"], "method": "Landauer transmission at zero bias between two semi-infinite perfect crystals, from plane-wave PAW DFT in our DFT code, in r²SCAN, PBEsol, LAK (the meta-GGA of Lebeda, Aschebrock and Kümmel) and PBEsol+SOC (with spin–orbit coupling), all on one structure. The junction's potential comes from a slab of 65 atoms, with about 15 Å or more of each crystal, k-points that span 38 Å or more, a Gaussian smearing of 0.1 eV and no search for lower electronic states. Each crystal's potential comes from a bulk run of its own. The plane waves fade out smoothly around 450 eV in r²SCAN, 360 eV in PBEsol, 570 eV in LAK and 360 eV in PBEsol+SOC. The conductance per area, G, is averaged over the electrons' energies at 300 K, with the atoms at rest, and is summed over 1,647 inequivalent k-points in r²SCAN, which the program refined. With G₁ and G₂ the perfect crystals' ballistic conductances, the specific resistance is 1/G − (1/G₁ + 1/G₂)/2, a formula that takes the arriving electrons' directions to be randomised. 1 fΩ m² is 10⁻¹⁵ Ω m². Those sizes and methods are of the cell with 4.69 guests per nm². The clean boundary has the same cutoffs, in its own repeat.", "structure_found_by": "The clean boundary is flat, ordered and at 0 K. 4,197 trials on interatomic potentials, ranked by the learned potential PET-MAD, proposed its forms. r²SCAN relaxed the best in a periodic bicrystal, whose boundaries are about 13 Å apart, and this is the lowest that ended soundly, or the simplest that ties with it. It was then set between two perfect crystals at r²SCAN's lattice, which were held at the offset of that bicrystal's grains, and r²SCAN relaxed the 19 Å between them again, in a slab with about 7 Å or more of each. At 1.17 guests per nm², a learned potential proposed the guest's sites, r²SCAN relaxed 7 of them, and the lowest sound one was taken. Each denser cell starts from that site in a smaller repeat, with no new search, so it needn't be the lowest form at its coverage, and whether it would form wasn't calculated. Every cell was relaxed as a bicrystal with guests at one of its two boundaries, whose grains could part and slide, and then between perfect crystals as the clean one was. The guests are an ordered array, and not a random one. The dilute guest had no moment over 0.1 μB, so no cell has spin.", "tests": "On 15 ordered grain boundaries in 11 conductors, 25 Å of each crystal in the slab changed the resistance by at most 0.5%. Relaxing a region about 10 Å thicker around each of those boundaries changed its resistance by at most 2%. As a second code, SIESTA with TBtrans repeated 200 of our smaller ordered boundaries in PBEsol, on the same structures and by the same formula. Of those, 95 had a guest, and 183 were drawn at random. It gave no result on 2 more. Our DFT code's whole resistance differed from SIESTA's by a median 1.3%, and by at most 20%. In seven null tests, in which the guest was the host's own atom in a shaken supercell, the resistance came within 1.5% of the clean boundary's, and our margin for a real change is twice that. Without the refined run, what the guests add in the main method moved by a median 0.2% of the clean boundary's resistance, and by at most 3%, in 51 cells of 19 cases. A null test at copper's coherent twin was then 3.6% off, so without that run the margin is 7% at a boundary that reflects under a tenth.", "lab_check": "We found no usable measurement of what a known amount of an impurity adds to a boundary's resistance. On elemental metals' clean boundaries this method missed its lab check, as in earlier studies, since real polycrystals resisted up to several times as much.", "the_dilute_site": {"about": "In r²SCAN, PBEsol and RPBE, on r²SCAN's structures, scaled to each method's lattice, at a fixed length and at 0 K. A negative energy favours the boundary over the guest's lowest site in the bulk. In 20 tests, twice the area moved such an energy by about 0.04 eV on average (3 to 6% of the mean size), and by 0.2 eV at most. The lab check above isn't of these energies.", "sort": "in place of W", "distance_from_the_boundary's_plane_A": 0.05, "segregation_energy_eV": {"r²SCAN": -1.51, "PBEsol": -1.42, "RPBE": -1.37}}, "by_coverage": [{"guests_per_nm2": 1.17, "guests'_spacing_along_their_rows_and_between_those_A": [9.0, 9.5], "doubts": ["Some of these results are doubtful; see the notes after them."], "results": {"r²SCAN": {"specific_resistance_fOhm_m2": 1.37, "conductance_per_fOhm_m2": 0.3967, "perfect_crystal's_ballistic_conductance_per_fOhm_m2": 0.87, "percent_of_channels_reflected": 54.4, "program's_estimate_of_the_k_sum's_error_in_the_conductance_percent": 0.9}, "PBEsol": {"specific_resistance_fOhm_m2": 1.27, "conductance_per_fOhm_m2": 0.4308, "perfect_crystal's_ballistic_conductance_per_fOhm_m2": 0.953, "percent_of_channels_reflected": 54.8, "program's_estimate_of_the_k_sum's_error_in_the_conductance_percent": 0.9}, "LAK": {"specific_resistance_fOhm_m2": 1.57, "conductance_per_fOhm_m2": 0.3474, "perfect_crystal's_ballistic_conductance_per_fOhm_m2": 0.765, "percent_of_channels_reflected": 54.6, "program's_estimate_of_the_k_sum's_error_in_the_conductance_percent": 0.8}, "PBEsol+SOC": {"specific_resistance_fOhm_m2": 1.62, "conductance_per_fOhm_m2": 0.3492, "perfect_crystal's_ballistic_conductance_per_fOhm_m2": 0.807, "percent_of_channels_reflected": 56.7, "program's_estimate_of_the_k_sum's_error_in_the_conductance_percent": 0.9}}, "clean_boundary's_specific_resistance_fOhm_m2": {"r²SCAN": 1.32, "PBEsol": 1.22, "LAK": 1.54, "PBEsol+SOC": 1.6}, "added_resistance_fOhm_m2": {"r²SCAN": 0.05, "PBEsol": 0.05, "LAK": 0.03, "PBEsol+SOC": 0.03}, "added_as_percent_of_the_clean": {"r²SCAN": 4, "PBEsol": 4, "LAK": 2, "PBEsol+SOC": 2}, "agreement": "The change is within our margin of 3% in some of the methods.", "in_r²SCAN": {"guest's_neighbours_within_1.25_times_its_shortest_bonds_A": {"W": [2.52, 2.57, 2.67, 2.67, 2.67, 2.67, 2.67, 2.96, 2.98, 3.04, 3.04]}, "widening_over_the_clean_boundary_A": -0.05, "grains'_slide_from_the_start_A": 0.01, "largest_change_in_a_distance_under_3.5_A_from_the_start_A": 0.07, "guest's_Bader_charge_e": -1.03}, "notes_on_the_results": {"doubts": ["In r²SCAN and PBEsol and LAK and PBEsol+SOC this cell or the clean one lacks the second, refined self-consistent run, so their difference is less sure.", "In the transmission's longer slab r²SCAN leaves a force of 0.12 eV/Å on a relaxed atom."]}}, {"guests_per_nm2": 2.35, "guests'_spacing_along_their_rows_and_between_those_A": [5.3, 8.1], "doubts": ["Some of these results are doubtful; see the notes after them."], "results": {"r²SCAN": {"specific_resistance_fOhm_m2": 1.44, "conductance_per_fOhm_m2": 0.3868, "perfect_crystal's_ballistic_conductance_per_fOhm_m2": 0.87, "percent_of_channels_reflected": 55.5, "program's_estimate_of_the_k_sum's_error_in_the_conductance_percent": 0.7}, "PBEsol": {"specific_resistance_fOhm_m2": 1.34, "conductance_per_fOhm_m2": 0.4178, "perfect_crystal's_ballistic_conductance_per_fOhm_m2": 0.952, "percent_of_channels_reflected": 56.1, "program's_estimate_of_the_k_sum's_error_in_the_conductance_percent": 0.8}, "LAK": {"specific_resistance_fOhm_m2": 1.62, "conductance_per_fOhm_m2": 0.3416, "perfect_crystal's_ballistic_conductance_per_fOhm_m2": 0.766, "percent_of_channels_reflected": 55.4, "program's_estimate_of_the_k_sum's_error_in_the_conductance_percent": 0.7}, "PBEsol+SOC": {"specific_resistance_fOhm_m2": 1.66, "conductance_per_fOhm_m2": 0.3448, "perfect_crystal's_ballistic_conductance_per_fOhm_m2": 0.808, "percent_of_channels_reflected": 57.3, "program's_estimate_of_the_k_sum's_error_in_the_conductance_percent": 0.8}}, "clean_boundary's_specific_resistance_fOhm_m2": {"r²SCAN": 1.32, "PBEsol": 1.22, "LAK": 1.54, "PBEsol+SOC": 1.6}, "added_resistance_fOhm_m2": {"r²SCAN": 0.11, "PBEsol": 0.12, "LAK": 0.08, "PBEsol+SOC": 0.06}, "added_as_percent_of_the_clean": {"r²SCAN": 9, "PBEsol": 10, "LAK": 5, "PBEsol+SOC": 4}, "agreement": "All 4 methods with a value have it raise the resistance, by 4% to 10%.", "in_r²SCAN": {"guest's_neighbours_within_1.25_times_its_shortest_bonds_A": {"W": [2.51, 2.56, 2.66, 2.66, 2.67, 2.68, 2.69, 2.95, 2.96, 3.03, 3.03]}, "widening_over_the_clean_boundary_A": -0.09, "grains'_slide_from_the_start_A": 0.02, "largest_change_in_a_distance_under_3.5_A_from_the_start_A": 0.07, "guest's_Bader_charge_e": -1.03}, "notes_on_the_results": {"doubts": ["In r²SCAN and PBEsol and LAK and PBEsol+SOC this cell or the clean one lacks the second, refined self-consistent run, so their difference is less sure.", "In the transmission's longer slab r²SCAN leaves a force of 0.11 eV/Å on a relaxed atom."]}}, {"guests_per_nm2": 4.69, "guests'_spacing_along_their_rows_and_between_those_A": [4.5, 4.8], "doubts": ["Some of these results are doubtful; see the notes after them."], "results": {"r²SCAN": {"specific_resistance_fOhm_m2": 1.31, "conductance_per_fOhm_m2": 0.4063, "perfect_crystal's_ballistic_conductance_per_fOhm_m2": 0.87, "percent_of_channels_reflected": 53.3, "program's_estimate_of_the_k_sum's_error_in_the_conductance_percent": 0.7}, "PBEsol": {"specific_resistance_fOhm_m2": 1.24, "conductance_per_fOhm_m2": 0.4358, "perfect_crystal's_ballistic_conductance_per_fOhm_m2": 0.951, "percent_of_channels_reflected": 54.2, "program's_estimate_of_the_k_sum's_error_in_the_conductance_percent": 0.7}, "LAK": {"specific_resistance_fOhm_m2": 1.47, "conductance_per_fOhm_m2": 0.3596, "perfect_crystal's_ballistic_conductance_per_fOhm_m2": 0.765, "percent_of_channels_reflected": 53.0, "program's_estimate_of_the_k_sum's_error_in_the_conductance_percent": 0.7}, "PBEsol+SOC": {"specific_resistance_fOhm_m2": 1.46, "conductance_per_fOhm_m2": 0.3708, "perfect_crystal's_ballistic_conductance_per_fOhm_m2": 0.806, "percent_of_channels_reflected": 54.0, "program's_estimate_of_the_k_sum's_error_in_the_conductance_percent": 0.7}}, "clean_boundary's_specific_resistance_fOhm_m2": {"r²SCAN": 1.32, "PBEsol": 1.22, "LAK": 1.54, "PBEsol+SOC": 1.6}, "added_resistance_fOhm_m2": {"r²SCAN": -0.01, "PBEsol": 0.02, "LAK": -0.07, "PBEsol+SOC": -0.14}, "added_as_percent_of_the_clean": {"r²SCAN": -1, "PBEsol": 2, "LAK": -5, "PBEsol+SOC": -9}, "agreement": "The change is within our margin of 3% in some of the methods.", "in_r²SCAN": {"guest's_neighbours_within_1.25_times_its_shortest_bonds_A": {"W": [2.51, 2.54, 2.65, 2.65, 2.67, 2.67, 2.72, 2.93, 2.94, 3.03, 3.03]}, "widening_over_the_clean_boundary_A": -0.17, "grains'_slide_from_the_start_A": 0.15, "largest_change_in_a_distance_under_3.5_A_from_the_start_A": 0.43, "guest's_Bader_charge_e": -0.99}, "notes_on_the_results": {"doubts": ["The methods differ by more than twofold on what the guest adds, so its size is unsettled.", "In r²SCAN and PBEsol and LAK and PBEsol+SOC this cell or the clean one lacks the second, refined self-consistent run, so their difference is less sure.", "In the transmission's longer slab r²SCAN leaves a force of 0.12 eV/Å on a relaxed atom."]}}], "the_boundary": {"about": "In r²SCAN, for the clean boundary in the periodic bicrystal. A bond joins atoms within 3.83 Å. An atom is disturbed if its neighbours lie, as a root mean square, over a tenth of the shortest bond from their places in either grain.", "lattice_constants_A": [3.169, 3.169, 3.169], "energy_J_m2": 2.654, "excess_volume_A3_per_A2": 0.35, "repeat's_area_A2": 21.3, "the_boundary's_plane_is": "no mirror or glide plane", "disturbed_atoms_per_nm2": 28.2, "net_bonds_missing_per_nm2": 14.1, "shortest_distances_A": {"bicrystal": {"W–W": 2.59}, "bulk": {"W–W": 2.74}}}, "structure_at_4.69_guests_per_nm2": {"guest's_place_among_the_atoms_between_counted_from_0": 13, "repeat_in_the_plane_A": [[4.4816, 0.0, 0.0], [-2.2408, 4.7535, 0.0]], "lower_crystal": {"fills_the_heights_below_A": 3.241, "vectors_A": [[-4.4816, 0.0, 0.0], [-2.2408, -4.7535, 0.0], [2.2408, 2.1127, 0.7469]], "atoms_A": [["W", 1.12, 2.424, 6.602]]}, "atoms_between_A": [["W", 1.12, 3.479, 3.612], ["W", 1.12, 0.837, 4.357], ["W", -1.121, 2.949, 5.109], ["W", 3.361, 0.312, 5.851], ["W", 1.12, 2.421, 6.611], ["W", -1.121, 4.536, 7.344], ["W", 3.361, 1.891, 8.104], ["W", 1.12, 4.012, 8.83], ["W", 1.12, 1.353, 9.605], ["W", -1.121, 3.509, 10.322], ["W", 3.361, 0.799, 11.104], ["W", 1.12, 2.949, 11.727], ["W", 1.12, 0.392, 12.912], ["Ru", -1.121, 2.432, 13.049], ["W", 1.12, 3.057, 14.351], ["W", 3.361, 0.87, 15.009], ["W", -1.12, 3.573, 15.762], ["W", 1.12, 1.422, 16.469], ["W", 1.12, 4.086, 17.253], ["W", 3.361, 1.97, 17.982], ["W", -1.121, 4.615, 18.742], ["W", 1.12, 2.497, 19.465], ["W", 3.361, 0.385, 20.233], ["W", -1.121, 3.024, 20.973], ["W", 1.12, 0.913, 21.727]], "upper_crystal": {"fills_the_heights_above_A": 22.091, "vectors_A": [[4.4816, 0.0, 0.0], [2.2408, 4.7535, 0.0], [-2.2408, -2.1127, 0.7469]], "atoms_A": [["W", 1.12, 2.498, 19.477]]}}, "run_times": ["r²SCAN relaxation between two leads, in our DFT code, 2 runs (43 atoms): 42 to 77 s each on 16 vCPUs (AMD EPYC).", "r²SCAN relaxation of a bicrystal and its third vector, in our DFT code, 2 runs (136 atoms): 104 to 456 s each on 32 vCPUs (Intel Xeon).", "r²SCAN relaxation between two leads, in our DFT code, 2 runs (86 to 172 atoms): 169 to 395 s each on 32 vCPUs (AMD EPYC 9755).", "r²SCAN transmission in our DFT code (260 atoms): 350 s on one H100.", "PBEsol transmission in our DFT code, 2 runs (130 to 260 atoms): 163 to 307 s each on one H100.", "LAK transmission in our DFT code, 2 runs (130 to 260 atoms): 213 to 448 s each on one H100.", "PBEsol+SOC transmission in our DFT code, 2 runs (130 to 260 atoms): 892 to 1,777 s each on one H100.", "r²SCAN transmission in our DFT code, 2 runs (65 atoms): 675 to 2,441 s each on 16 vCPUs (AMD EPYC, Intel Xeon).", "PBEsol transmission in our DFT code, 2 runs (65 atoms): 1,013 to 1,789 s each on 16 vCPUs (AMD EPYC, Intel Xeon).", "LAK transmission in our DFT code, 2 runs (65 atoms): 1,431 to 1,967 s each on 16 vCPUs (AMD EPYC, Intel Xeon).", "PBEsol+SOC transmission in our DFT code, 2 runs (65 atoms): 5,386 to 7,189 s each on 32 vCPUs (AMD EPYC 9755).", "r²SCAN relaxation of a bicrystal and its third vector, in our DFT code, 4 runs (34 to 68 atoms): 67 to 222 s each on 16 vCPUs (AMD EPYC, AMD EPYC 9755, Intel Xeon, Intel Xeon 6975P-C).", "r²SCAN transmission in our DFT code (130 atoms): 4,456 s on 32 vCPUs (Intel Xeon)."]}